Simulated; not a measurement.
{"material": "amorphous Si₅₈C₄₂ at 2.481 g/cm³", "nominal_atomic_percent": {"C": 42.0, "Si": 58.0}, "how_its_cells_were_made": "Learned potentials (NEPs) cooled 6 melts of about 100 atoms (starting temperature 3400 to 3700 K) at 7.6 to 130 K/ps, at the stated density. Of several coolings of each, the amorphous one of lowest energy was annealed by the learned potential PET-MAD. The amorphous ones were 2 from NEP89 and 4 from the NEP fitted to PBEsol. VASP, in r²SCAN+rVV10 without spin, then relaxed each glass's atoms at 0 K. Springs hindered gas molecules from forming while it was hot. The density is an input. So fast a quench leaves far more dangling bonds than a real film has, and the composition may really crystallise or unmix.", "cell": "Number 6 of 6. One cell's values scatter about the glass's.", "atoms_in_the_cell": {"C": 42, "Si": 58}, "structure": {"method": "A learned potential's quench, last relaxed in r²SCAN+rVV10 by our DFT code.", "cubic_cell_side_angstrom": 11.261, "positions_angstrom": {"C": [[2.67, 8.18, 4.25], [4.13, 2.12, 2.5], [3.88, 0.55, 10.97], [5.31, 9.17, 5.29], [11.17, 11.1, 7.86], [1.91, 5.06, 8.91], [4.25, 4.81, 6.98], [3.65, 7.66, 7.74], [8.94, 1.91, 6.57], [0.46, 0.17, 10.66], [9.78, 2.58, 0.4], [10.83, 4.15, 5.01], [1.8, 6.09, 1.0], [0.69, 2.46, 2.9], [10.14, 4.87, 1.96], [1.32, 10.76, 3.97], [10.89, 6.98, 3.61], [8.23, 4.86, 4.63], [10.8, 5.4, 10.17], [1.71, 3.05, 0.04], [2.76, 3.56, 4.72], [2.55, 10.25, 6.83], [8.36, 7.9, 5.3], [7.64, 9.69, 7.51], [3.88, 0.83, 5.48], [8.78, 2.33, 3.46], [11.0, 7.68, 0.57], [6.98, 11.26, 4.74], [6.08, 2.82, 5.25], [0.09, 8.72, 5.96], [4.44, 10.37, 2.85], [7.59, 2.98, 9.68], [1.54, 6.11, 6.1], [2.64, 1.99, 8.39], [0.79, 1.57, 5.97], [4.44, 3.52, 9.91], [6.7, 1.28, 1.43], [10.93, 2.65, 8.88], [9.65, 8.9, 9.83], [1.86, 9.64, 1.22], [1.02, 8.03, 8.71], [8.71, 0.56, 9.53]], "Si": [[9.46, 8.35, 3.79], [0.11, 2.09, 10.71], [7.77, 0.63, 3.02], [10.85, 10.04, 4.72], [9.07, 2.19, 8.55], [2.6, 9.69, 3.03], [7.13, 1.28, 6.12], [10.17, 2.97, 2.21], [2.08, 0.24, 5.48], [3.64, 0.55, 7.46], [5.78, 2.96, 1.85], [4.77, 0.56, 1.54], [3.31, 3.93, 8.42], [9.26, 3.17, 5.18], [9.64, 8.98, 0.5], [4.18, 2.39, 4.5], [9.87, 7.63, 6.52], [7.43, 4.78, 10.33], [3.09, 5.13, 5.49], [7.18, 3.52, 3.78], [5.11, 0.38, 9.31], [3.62, 8.81, 6.11], [5.86, 2.63, 8.97], [5.46, 8.7, 3.33], [0.87, 1.59, 7.86], [3.9, 6.75, 3.73], [8.0, 9.42, 2.28], [10.3, 10.75, 9.45], [7.14, 9.43, 5.77], [0.66, 0.67, 2.78], [10.91, 7.41, 9.96], [5.17, 4.52, 0.12], [2.35, 10.62, 10.83], [3.13, 2.2, 10.29], [0.05, 6.35, 1.83], [1.03, 2.99, 4.73], [8.6, 8.41, 8.33], [10.42, 0.59, 6.24], [11.08, 5.38, 6.43], [1.38, 4.95, 10.75], [2.43, 3.1, 1.97], [1.04, 7.49, 4.9], [9.92, 5.33, 3.78], [3.34, 5.35, 1.78], [5.08, 10.9, 4.61], [8.14, 1.7, 11.03], [2.68, 8.53, 9.53], [2.02, 6.66, 7.84], [7.24, 11.18, 8.42], [1.68, 7.89, 0.46], [5.78, 3.77, 6.84], [0.14, 10.55, 1.03], [7.43, 6.24, 5.7], [7.25, 6.07, 8.24], [5.1, 6.45, 7.42], [0.9, 9.53, 7.44], [0.05, 4.48, 8.62], [9.56, 4.57, 0.17]]}}, "density": {"method": "It's an input.", "g_per_cm3": 2.48}, "pressure": {"method": "The static pressure at that density, in r²SCAN+rVV10 by our DFT code.", "known_error": "It was within 1.5 GPa of VASP's in 19 films. It depends on the quench, and isn't a prediction of a deposited film's stress.", "caution": "Some of these results are doubtful; see the notes after them.", "gpa": -10.3, "notes_on_the_results": {"caution": ["At this density the quenched network is strongly stretched, so the values below aren't those of a film that is free of stress."]}}, "thermal_conductivity": {"method": "Calculated by the harmonic theory of Allen and Feldman, in r²SCAN+rVV10 without spin, by our plane-wave PAW DFT code. That relaxed the cell's atoms again at its volume, to 0.003 eV/Å, and found its force constants by perturbation theory, at 500 eV and the k-point (¼, ¼, ¼). They were interpolated to 4×4×4 wavevectors, with the long-ranged forces of the Born charges. A mode's diffusivity sums its couplings to the others by the heat flux, and we gave that sum's delta function a Gaussian's standard deviation of 1.5 meV, which is four spacings of the lower half of the modes. The modes have Bose–Einstein statistics, and the structure is frozen at every temperature. Anharmonicity, the long free paths of sound waves, any electrons' heat and a film's interfaces are left out.", "known_error": "It failed its check, and can read far too low. For 17 films of silicon nitride, silicon and carbon at room temperature, it gave a median 0.7 of the measured value, and 0.4 to 1.0 for eight in ten. It told them apart no better than one constant does. Hydrogenated silicon came out at a third of the measured value, and a bulk diamond-like carbon at under a tenth. Three carbon films read 0.8 to 1.5 at room temperature, and 0.4 to 0.9 at 100 K.", "cautions": ["Some of these results are doubtful; see the notes after them."], "at_300_k_w_per_m_k": 1.04, "along_x_y_and_z_at_300_k_w_per_m_k": [0.947, 1.11, 1.07], "by_temperature_w_per_m_k": {"100 K": 0.466, "150 K": 0.705, "200 K": 0.865, "250 K": 0.971, "300 K": 1.04, "400 K": 1.13, "500 K": 1.18, "600 K": 1.2}, "notes_on_the_results": {"cautions": ["In this cell, halving or doubling the Gaussian changes the value at 300 K by 10%.", "In this cell, halving or doubling the Gaussian changes the value at 100 K by 21%."]}}, "dielectric_response": {"method": "Perturbation theory in r²SCAN+rVV10 by our DFT code, on a shifted 2×2×2 mesh, with the ions' part from the harmonic modes at Γ. One soft mode can dominate that part in a cell.", "known_error": "These weren't checked against measurements, and defect levels in a quenched cell's gap can inflate them. In 16 cells the electronic constant was a median 7% above that of a method in VASP, and the static one 11%.", "electronic_dielectric_constant": 10.4, "static_dielectric_constant": 20.2, "mean_born_charges_e": {"C": -2.88, "Si": 2.09}}, "run_times": ["r²SCAN+rVV10 relaxation, perturbation theory with a field and Allen–Feldman sums in our DFT code (100 atoms): 673 s on 16 vCPUs (AMD EPYC)."]}